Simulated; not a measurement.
{"formula": "C14H17NO", "space_group": "P-1", "property": "relaxed structure and formation energy", "method": {"name": "r²SCAN+rVV10", "program": "dft", "known_error": "On molecular and organic crystals with hydrogen in our tests, none with a Hubbard U, it put 14 formation energies 0.1 eV per atom below their measured enthalpies, and made volumes 5% too small, on average. Its competing phases and elements may have used any of our builds. Put on one zero, their energies agreed within 0.13 meV per atom in nine of ten, but about one magnetic run in fifty ended in another state."}, "notes": ["The hull is built from a list of measured and predicted phases of these elements, in the same method. Most of those were relaxed by a learned potential and then loosely by DFT, which in a few left the potential's cell as it was.", "The formation energy leaves out zero-point energy, which matters with so much hydrogen.", "The cohesive energy is relative to free atoms, and not to free molecules.", "An organic compound can lie far above the hull and still keep, since its bonds change only over high barriers.", "The groups are judged by their atoms' distances, and leave out bonds to metals.", "A label such as C1 counts that element's sites, in the structure's order.", "The formation energy is relative to graphite, H₂ molecules, O₂ molecules and N₂ molecules.", "Our list of phases has no other structure of this formula, so none was compared.", "In a crystal of molecules, the gap in r²SCAN+rVV10 was typically 35 to 45% narrower than by G₀W₀ in our tests."], "structure": {"cell": {"a": 6.554, "b": 8.225, "c": 11.072, "alpha": 68.45, "beta": 81.39, "gamma": 81.85}, "sites": [["C", "2i", 0.0008, 0.2688, 0.4317], ["C", "2i", 0.0308, 0.7493, 0.7849], ["C", "2i", 0.0377, 0.1997, 0.6716], ["C", "2i", 0.0467, 0.2591, 0.0889], ["C", "2i", 0.0865, 0.7734, 0.9972], ["C", "2i", 0.0899, 0.2791, 0.2983], ["C", "2i", 0.1232, 0.1828, 0.5429], ["C", "2i", 0.1968, 0.8066, 0.3061], ["C", "2i", 0.1938, 0.6593, 0.5475], ["C", "2i", 0.2522, 0.2976, 0.0426], ["C", "2i", 0.2932, 0.3195, 0.2502], ["C", "2i", 0.3001, 0.6644, 0.4174], ["C", "2i", 0.3409, 0.3053, 0.9079], ["C", "2i", 0.3715, 0.3282, 0.1247], ["H", "2i", 0.0017, 0.8567, 0.0489], ["H", "2i", 0.0753, 0.3263, 0.6705], ["H", "2i", 0.1146, 0.0971, 0.7495], ["H", "2i", 0.1374, 0.6497, 0.0722], ["H", "2i", 0.1872, 0.786, 0.7482], ["H", "2i", 0.2241, 0.8357, 0.9413], ["H", "2i", 0.233, 0.9352, 0.3004], ["H", "2i", 0.2407, 0.3925, 0.835], ["H", "2i", 0.2565, 0.7924, 0.2128], ["H", "2i", 0.279, 0.59, 0.6317], ["H", "2i", 0.2984, 0.5349, 0.4098], ["H", "2i", 0.3554, 0.1763, 0.8981], ["H", "2i", 0.3916, 0.3433, 0.3111], ["H", "2i", 0.4637, 0.684, 0.4112], ["H", "2i", 0.494, 0.3531, 0.8834], ["H", "2i", 0.4688, 0.0354, 0.4007], ["H", "2i", 0.5294, 0.3604, 0.0895], ["O", "2i", 0.404, 0.0207, 0.6343], ["N", "2i", 0.2983, 0.0971, 0.5242]], "relaxed_in": "r²SCAN+rVV10", "before_relaxation": {"source": "a measured one from the Crystallography Open Database", "space_group": "P-1", "cell": {"a": 6.731, "b": 8.757, "c": 11.348, "alpha": 67.69, "beta": 80.71, "gamma": 79.29}, "sites": [["C", "2i", 0.0014, 0.2685, 0.4335], ["C", "2i", 0.0241, 0.7539, 0.7766], ["C", "2i", 0.0402, 0.2029, 0.6686], ["C", "2i", 0.0493, 0.2566, 0.0988], ["C", "2i", 0.0808, 0.7781, 0.9818], ["C", "2i", 0.0895, 0.2774, 0.3022], ["C", "2i", 0.125, 0.1839, 0.5429], ["C", "2i", 0.1883, 0.799, 0.3092], ["C", "2i", 0.189, 0.6608, 0.5462], ["C", "2i", 0.2445, 0.2997, 0.0505], ["C", "2i", 0.2824, 0.3216, 0.2521], ["C", "2i", 0.2941, 0.6649, 0.4183], ["C", "2i", 0.3327, 0.3109, 0.9167], ["C", "2i", 0.3571, 0.3318, 0.1287], ["H", "2i", 0.008, 0.856, 0.0202], ["H", "2i", 0.072, 0.311, 0.6647], ["H", "2i", 0.11, 0.116, 0.7383], ["H", "2i", 0.122, 0.679, 0.053], ["H", "2i", 0.158, 0.7895, 0.7415], ["H", "2i", 0.208, 0.826, 0.9287], ["H", "2i", 0.218, 0.914, 0.3038], ["H", "2i", 0.241, 0.388, 0.854], ["H", "2i", 0.241, 0.783, 0.2275], ["H", "2i", 0.268, 0.5966, 0.6228], ["H", "2i", 0.301, 0.553, 0.4139], ["H", "2i", 0.343, 0.203, 0.908], ["H", "2i", 0.366, 0.345, 0.3051], ["H", "2i", 0.44, 0.679, 0.4122], ["H", "2i", 0.473, 0.348, 0.893], ["H", "2i", 0.485, 0.023, 0.3976], ["H", "2i", 0.498, 0.364, 0.0955], ["O", "2i", 0.4015, 0.0252, 0.6344], ["N", "2i", 0.2965, 0.0996, 0.5239]]}}, "values": {"formation_energy_eV_per_atom": -0.086, "energy_above_hull_meV_per_atom": 175, "cohesive_energy_eV_per_atom": 4.79, "band_gap_eV": 3.13, "gap_is_direct": false, "least_direct_gap_eV": 3.15, "density_g_per_cm3": 1.31, "volume_Å3_per_atom": 8.28, "magnetic_order": "none", "covalent_groups_of_non_metals_per_formula_unit": {"C14H17NO": 1}, "dimensions_of_bonding": 0, "is_polar": false, "nearest_neighbours_Å": {"H–O": 0.99, "C–H": 1.08, "C–N": 1.29, "C–C": 1.35}, "neighbours": {"C1, C4, C6 and C10": "3 C at 1.35 to 1.50 Å", "C2, C9, C11 and C14": "1 H at 1.08 to 1.09 Å and 2 C at 1.35 to 1.49 Å (C–C–C 121 to 125°)", "C3, C8 and C12": "2 H at 1.09 to 1.10 Å (106 to 107° apart) and 2 C at 1.49 to 1.52 Å (C–C–C 111 to 112°)", "C5 and C13": "3 H at 1.09 to 1.10 Å and 1 C at 1.50 Å", "C7": "1 N at 1.29 Å and 2 C at 1.47 and 1.50 Å", "H1, H2, H3, H4, H5, H6, H7, H8, H9, H10, H11, H12, H13, H14, H15 and H17": "1 C at 1.08 to 1.10 Å", "H16": "1 O at 0.99 Å, facing 1 N at 1.81 Å (O–H···N 156°)", "O": "1 H at 0.99 Å and 1 N at 1.39 Å", "N": "1 C at 1.29 Å and 1 O at 1.39 Å (C–N–O 114°)"}, "lowest_mixture_of_other_formulas": [{"formula": "CH4", "space_group": "I-43m", "share_of_atoms": 0.455, "formation_energy_eV_per_atom": -0.258, "structure_is_from": "the Materials Project"}, {"formula": "C", "share_of_atoms": 0.333}, {"formula": "NH3·H2O", "space_group": "Pbca", "share_of_atoms": 0.212, "formation_energy_eV_per_atom": -0.675}], "energy_above_that_mixture_meV_per_atom": 175}, "measured": ["Measured at an unlisted temperature: a = 6.731 Å, b = 8.757 Å, c = 11.348 Å, α = 67.69°, β = 80.71° and γ = 79.29° (Meenakshi et al., Zeitschrift für Kristallographie - New Crystal Structures 216, 653, 2001; COD 8101123). The relaxed volume is 9.7% smaller. In the measured cell, the relaxed fractional coordinates put every atom but H within 0.18 Å of its measured place, and every H within 0.33 Å. A measured place of H is often rough, above all where it was found with X-rays, which hardly see H and put it too near the atom that it is bonded to."], "notes_on_the_results": {"notes": ["DFT reaches this structure both by itself and after a learned potential has taken the relaxation's first steps. No distortion of lower symmetry was looked for, except any that an order of spins or orbitals brings, so the crystal may be unstable against one.", "Its volume ends 10% smaller and its cell's b ends 6% shorter than in the measured structure from which it began. The calculation leaves out thermal and zero-point expansion.", "The strongest bonds, judged by their lengths, form separate C₁₄H₁₇ON groups, and the shortest contact between those is H–N at 1.81 Å. Between atoms other than H it is O–N at 2.74 Å.", "No moments survive from a start with parallel spins.", "The band gap is indirect, from the zone-boundary point k = (0.5, 0.5, 0) to the zone-boundary point k = (0.5, 0, 0). The least direct gap lies at the zone-boundary point k = (0.5, 0.5, 0). Here k is in the reciprocal axes of the conventional cell."]}, "run_times": {"relaxation_and_ground_state": ["The learned potential PET-MAD, first guess at the structure, which DFT may not use (66 atoms): 59 s on 4 vCPUs (AMD EPYC).", "r²SCAN+rVV10 single point, 2 runs (66 atoms, 18 k-points, spin-polarised): 13 to 22 s each on 16 vCPUs (AMD EPYC).", "r²SCAN+rVV10 relaxation, 5 runs (66 atoms): from 9 s (18 k-points, 2 steps) to 35 s (18 k-points, 14 steps) on 16 vCPUs, summing to 1.7 min.", "r²SCAN+rVV10 single point with band energies, 3 runs (66 atoms, 18 k-points): from 11 s (bands at 30 k-points) to 62 s (bands at 110 k-points) on 16 vCPUs (AMD EPYC), summing to 86 s.", "Together these used 63 vCPU-minutes."]}}